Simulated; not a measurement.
{"formula": "Ba2Sr3Ca6", "space_group": "Immm", "property": "Bader charges", "method": {"name": "r²SCAN, with Bader's analysis of the density", "program": "our DFT code", "known_error": "In our tests on over 100 crystals, our DFT code's and VASP's mean charges of an element differed by 0.01 e in the median, and by about 0.3 e at most, in perchlorates, where our DFT code's match a calculation with all the electrons."}, "notes": ["Sites are numbered by element in the order of the structure's list, and are given only where an element's atoms differ by 0.05 e or more.", "A Bader charge is not an oxidation state: in a salt it's usually smaller, and in an alloy it also counts how the atoms share the space.", "Our own script averages the atoms' charges, and gives any maximum of the density on a bond between two like atoms of a non-metal or metalloid to those atoms."], "caution": "Some of these results are doubtful; see the notes after them.", "structure": {"cell": {"a": 4.177, "b": 13.848, "c": 19.619}, "sites": [["Ba", "4i", 0, 0, 0.1951], ["Sr", "2b", 0, 0.5, 0.5], ["Sr", "4j", 0.5, 0, 0.3941], ["Ca", "4g", 0, 0.2481, 0], ["Ca", "8l", 0, 0.2406, 0.3336]], "relaxed_in": "r²SCAN", "starting_structure": "a calculated one from the Alexandria database"}, "values": {"mean_charges_e": null}, "ground_state": {"method": "r²SCAN", "program": "our DFT code", "energy_above_hull_meV_per_atom": 63, "magnetic_order": "antiferromagnetic"}, "notes_on_the_results": {"notes": ["A run for this analysis departs from the ground state's: a moment differs by 0.56 μB. So one of the two isn't converged, or they are in different states. For that reason its figures, which follow, don't count as the crystal's values.", "Bader charges, in e, as each element's mean: Ba +0.48, Sr +0.34 and Ca −0.33.", "Where an element's atoms differ, their charges by site are: Sr1 +0.24, Sr2 +0.36 to +0.44, Ca1 −0.52 and Ca2 −0.24.", "The atoms' regions have mean volumes, in Å³, of: Ba 49.3, Sr 47.7 and Ca 54.3.", "The remaining notes are on the crystal's structure and ground state.", "DFT often gives a metal weak moments that the real one lacks, so this one's may not be real."]}, "run_times": {"this_property": ["Our DFT code, r²SCAN single point with Bader charges, 2 runs (11 atoms, 160 k-points, spin-polarised): 5.6 to 15 min each on 16 vCPUs (AMD EPYC)."]}}